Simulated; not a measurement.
{"formula": "CaPtAl", "space_group": "Pnma", "property": "Bader charges", "method": {"name": "r²SCAN, with Bader's analysis of the density", "program": "our DFT code", "known_error": "In our tests on over 100 crystals, our DFT code's and VASP's mean charges of an element differed by 0.01 e in the median, and by about 0.3 e at most, in perchlorates, where our DFT code's match a calculation with all the electrons."}, "notes": ["A Bader charge is not an oxidation state: in a salt it's usually smaller, and in an alloy it also counts how the atoms share the space.", "Our own script averages the atoms' charges, and gives any maximum of the density on a bond between two like atoms of a non-metal or metalloid to those atoms.", "Electrons between the atoms, as in an electride, count as an atom's unless the density has a maximum there.", "The values leave out spin–orbit coupling."], "caution": "The crystal's structure or ground state is in some doubt; see the notes after the results.", "structure": {"cell": {"a": 7.143, "b": 4.276, "c": 7.815}, "sites": [["Ca", "4c", 0.0247, 0.25, 0.1753], ["Pt", "4c", 0.2865, 0.25, 0.8802], ["Al", "4c", 0.1409, 0.25, 0.5626]], "relaxed_in": "r²SCAN", "starting_structure": "a measured one from the Crystallography Open Database"}, "values": {"mean_charges_e": {"Ca": 1.37, "Pt": -2.87, "Al": 1.5}, "mean_basin_volumes_Å3": {"Ca": 13.2, "Pt": 36.3, "Al": 10.2}}, "ground_state": {"method": "r²SCAN", "program": "our DFT code", "energy_above_hull_meV_per_atom": 0, "magnetic_order": "none"}, "notes_on_the_results": {"notes": ["The remaining notes are on the crystal's structure and ground state.", "Learned potentials relaxed some other structures of this formula and put them higher, and DFT didn't calculate them, so one may still be lower."]}, "run_times": {"this_property": ["Our DFT code, r²SCAN single point with Bader charges (12 atoms, 400 k-points): 10 s on 16 vCPUs (AMD EPYC)."]}}